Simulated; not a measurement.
{"formula": "Ca4BiSbS", "space_group": "Cmcm", "property": "orbital make-up of the electronic states", "method": {"name": "r²SCAN+rVV10, with Löwdin's projections of the states", "program": "our DFT code", "known_error": "In our tests on 61 crystals, our DFT code and VASP agreed within 0.05 eV on a centre and 1 point on a share nine times in ten, but another choice of orbitals often changes a share by 10 to 60% of itself, and typically moves a centre by 0.1 eV, or by 0.3 for an early metal's d and 0.7 for a metal's p."}, "notes": ["Our DFT code projects the states on free atoms' orbitals, made orthogonal by Löwdin's method, and our own script averages over energy, so counts and shares are approximate.", "A shell's centre is the mean energy of the middle 80% of its filled states, over all its element's atoms, and its marks are the means around their 10% and 90% points. Its count includes its share of the bonds, so a formally empty shell has one too.", "Energies are from the valence-band top, and states are counted down to −17 eV. A shell may have gaps between its marks, so its centre is a mean and needn't be a level. Weight in a distant band can pull a mark far out, and the centre too.", "The shares of the highest filled and the lowest empty state are means over any states that are degenerate with them. Those within 0.3 eV can differ, since a flatter band nearby can outweigh that state.", "The rest of the states lies in shells that aren't named, such as most elements' outer s, or in no orbital, as between the atoms. Most metals' empty p shells aren't projected on, so their neighbours' counts and shares take in part of that weight.", "The empty d shell of Ca is projected on for the shares, and not for the counts.", "The d shell of Ca is wide enough to take in part of the neighbours' states, so its weight in the filled states can be too high.", "These states are calculated without spin–orbit coupling, which would split Bi 6p and Sb 5p.", "The remaining notes are on the crystal's structure and ground state.", "Without spin–orbit coupling, the gap in r²SCAN+rVV10 of a compound of Pb, Bi or Po can be far wider than the real one, as it is in PbTe and Bi₂Te₃.", "With spin–orbit coupling a gap in r²SCAN+rVV10 is usually too narrow, so it needn't be nearer the real one than the gap without."], "values": {"filled_shells": {"Bi 6s": {"electrons_per_atom": 1.8, "centre_eV": -10.0, "lower_mark_eV": -10.1, "upper_mark_eV": -9.8}, "Bi 6p": {"electrons_per_atom": 4.9, "centre_eV": -1.4, "lower_mark_eV": -2.3, "upper_mark_eV": -0.7}, "Sb 5s": {"electrons_per_atom": 1.8, "centre_eV": -8.39, "lower_mark_eV": -8.5, "upper_mark_eV": -7.9}, "Sb 5p": {"electrons_per_atom": 4.9, "centre_eV": -1.48, "lower_mark_eV": -2.3, "upper_mark_eV": -0.7}, "S 3p": {"electrons_per_atom": 5.4, "centre_eV": -4.31, "lower_mark_eV": -4.8, "upper_mark_eV": -3.1}}, "shares_within_0.3_eV_of_the_valence_band_top_percent": {"Bi 6p": 42, "Sb 5p": 37, "Ca 3d": 12, "S 3p": 5, "the rest": 4}, "shares_within_0.3_eV_of_the_conduction_band_bottom_percent": {"Ca 3d": 85, "Bi 6p": 1, "Sb 5p": 1, "the rest": 12}, "shares_of_the_highest_filled_state_percent": {"Bi 6p": 44, "Sb 5p": 38, "Ca 3d": 9, "S 3p": 6, "the rest": 2}, "shares_of_the_lowest_empty_state_percent": {"Ca 3d": 86, "the rest": 14}}, "structure": {"cell": {"a": 7.269, "b": 16.442, "c": 7.266}, "sites": [["Ca", "4c", 0, 0.0736, 0.25], ["Ca", "4c", 0, 0.4229, 0.25], ["Ca", "8d", 0.25, 0.25, 0], ["Bi", "4c", 0, 0.6135, 0.25], ["Sb", "4c", 0, 0.8842, 0.25], ["S", "4c", 0, 0.2486, 0.25]], "relaxed_in": "r²SCAN+rVV10", "starting_structure": "a calculated one from the Alexandria database"}, "ground_state": {"method": "r²SCAN+rVV10", "program": "our DFT code", "energy_above_hull_meV_per_atom": 81, "magnetic_order": "none"}, "run_times": {"this_property": ["Our DFT code, r²SCAN+rVV10 single point with density of states, 2 runs (14 atoms, 4×4×4 k-mesh, 648-point k-mesh for the density of states): 38 to 44 s each on 16 vCPUs (AMD EPYC).", "Of these, the runs added for the analysis of the shells (methods run: r²SCAN+rVV10) used 10 vCPU-minutes.", "Of these, the runs added for the analysis of the band edges (methods run: r²SCAN+rVV10) used 12 vCPU-minutes.", "A calculation may also rest on runs that weren't added for it."]}}